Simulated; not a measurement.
{"formula": "Ni3Ge2", "space_group": "Pmma", "property": "orbital make-up of the electronic states", "method": {"name": "r²SCAN, with Löwdin's projections of the states", "program": "our DFT code", "known_error": "In our tests on 61 crystals, our DFT code and VASP agreed within 0.05 eV on a centre and 1 point on a share nine times in ten, but another choice of orbitals often changes a share by 10 to 60% of itself, and typically moves a centre by 0.1 eV, or by 0.3 for an early metal's d and 0.7 for a metal's p."}, "notes": ["Our DFT code projects the states on free atoms' orbitals, made orthogonal by Löwdin's method, and our own script averages over energy, so counts and shares are approximate.", "A shell's centre is the mean energy of the middle 80% of its filled states, over all its element's atoms, and its marks are the means around their 10% and 90% points. Its count includes its share of the bonds, so a formally empty shell has one too.", "Energies are from the Fermi level, and states are counted down to −12 eV, or −17 for Ge 4s and Ge 4p. A shell may have gaps between its marks, so its centre is a mean and needn't be a level. Weight in a distant band can pull a mark far out, and the centre too.", "Densities of states are of both spins, and are converged to about 5%, except beside narrow peaks and in dips. Those at the Fermi level are averaged over about 0.1 eV, so beside a steep edge they take in its tail.", "The rest of the states lies in shells that aren't named, such as most elements' outer s, or in no orbital, as between the atoms. Most metals' empty p shells aren't projected on, so their neighbours' counts and shares take in part of that weight."], "caution": "The crystal's structure or ground state is in some doubt; see the notes after the results.", "structure": {"cell": {"a": 4.941, "b": 3.787, "c": 6.688}, "sites": [["Ni", "2a", 0, 0, 0], ["Ni", "2d", 0, 0.5, 0.5], ["Ni", "2e", 0.25, 0, 0.3291], ["Ge", "2e", 0.25, 0, 0.6796], ["Ge", "2f", 0.25, 0.5, 0.129]], "relaxed_in": "r²SCAN", "starting_structure": "a calculated one from the Open Quantum Materials Database"}, "values": {"filled_shells": {"Ni 3d": {"electrons_per_atom": 8.9, "centre_eV": -2.36, "lower_mark_eV": -4.3, "upper_mark_eV": -1.0}, "Ge 4s": {"electrons_per_atom": 1.5, "centre_eV": -9.58, "lower_mark_eV": -11.7, "upper_mark_eV": -4.5}, "Ge 4p": {"electrons_per_atom": 3.0, "centre_eV": -4.39, "lower_mark_eV": -7.8, "upper_mark_eV": -1.4}}, "states_at_the_fermi_level_per_eV_per_atom": 0.52, "mean_states_per_eV_per_atom_in_ranges_from_the_fermi_level": {"−1.5 to 0 eV": 1.06, "−0.3 to 0 eV": 0.48, "0 to 0.3 eV": 0.51, "0 to 1.5 eV": 0.4}, "shares_at_the_fermi_level_percent": {"Ni 3d": 69, "Ge 4p": 24, "Ge 4s": 3, "the rest": 4}, "states_at_the_fermi_level_per_eV_per_atom_of_its_element": {"Ni 3d": 0.6, "Ge 4s": 0.036, "Ge 4p": 0.31}}, "ground_state": {"method": "r²SCAN", "program": "our DFT code", "energy_above_hull_meV_per_atom": 10, "magnetic_order": "none"}, "notes_on_the_results": {"notes": ["Within 1.5 eV of the Fermi level the density of states, per eV and atom and averaged over about 0.1 eV, is highest (2.39) at the lower end of that range. Within 1.5 eV of the Fermi level it is lowest (0.34) at +0.75 eV.", "The remaining notes are on the crystal's structure and ground state.", "The crystal lies 10 meV per atom above another structure of this formula, one built by analogy with a form of Ni₃Sn₂, in space group Pnma."]}, "run_times": {"this_property": ["Our DFT code, r²SCAN single point with density of states (10 atoms, 378 k-points, 2,210-point k-mesh for the density of states): 29 s on 16 vCPUs (AMD EPYC)."]}}